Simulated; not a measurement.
{"step": "Ir(acac)3* + H* → Ir(acac)2* + Hacac*", "abbreviations": {"Hacac": "acetylacetone (enol), C5H8O2", "acac": "acetylacetonate, C5H7O2"}, "face": "IrSi(011)", "about": "Part of a network of reactions for the thermal atomic layer deposition of IrSi on itself. The slab was cut from the crystal at rev-vdW-DF2's lattice (a = 5.556, b = 3.295, c = 6.265 Å), and is 7.4 Å thick, with its lowest 50% of atoms held and Si outermost. In rev-vdW-DF2 it had the lowest surface energy, by only 1 to 3%, of 38 endings of 9 low-index faces that aren't polar, each in its smallest cell, at chemical potentials midway between those of the film's equilibria with its two neighbouring solids. In rev-vdW-DF2's tests of this slab with Cl, CO and an adatom, a finer k-mesh than the energies' moved an energy of adsorption by up to 0.03 eV (1.6%), and more held layers by 0.07 eV (4.1%), where the percentages are of those energies' mean size.", "method": "Plane-wave PAW DFT in our DFT code. rev-vdW-DF2 made the structures and vibrations, from starts that learned potentials proposed, and r²SCAN+rVV10, optB88-vdW and RPBE are single points on those structures. optB88-vdW is close kin to rev-vdW-DF2, so their agreement shows little, and RPBE has no dispersion, so it binds large fragments too weakly. A star marks what is adsorbed. Each fragment is alone in its cell on a clean face, where a film that grows is crowded and rough. Energies are electronic, with no zero-point energy unless they say so. The slab is Ir48Si48, with its lowest 48 atoms held, in a cell of 1.57 nm² by 27.5 Å, with a dipole correction. Its k-mesh is 2×2 shifted for structures and 2×2 shifted for energies, which are extrapolated from a Gaussian smearing of 0.2 eV. Each energy had a search for lower electronic states. rev-vdW-DF2's also tested for a magnet, and the other methods have spin only where it found one. Wavenumbers are with the slab held still, so by the reduced mass the stretch of a bond to one of its atoms is too low, by up to about half where that atom is much the lighter. Reactants and products are each at their lowest found, and apart, from runs that aren't among those timed here. For a metal complex that any cycle doses, a whole silane, H2, O2, O3 and N2O, that is only among the forms in which it lands from the gas. Atoms count as bonded within 1.22 times the sum of their covalent radii plus 0.1 Å, and hollows of different stacking aren't told apart.", "search": "The learned potential PET-MAD began 64 scans, and refined the lowest. Another learned potential climbed from 32 copies of the lowest tops. DFT tried 4 of the lowest paths, and a lower one may exist. Moves between sites and conformers are taken to be faster than the step. One calculator jumped between all these structures, which is the likely cause of any warning on its trajectory's energy.", "known_errors": ["Against 15 barriers of small molecules on Ru, Rh, Ir and NiAl, derived from measurements (three are those of functionals that match molecular beams, one of them RPBE), the mean absolute error was 0.41 eV (46% of the mean size) in rev-vdW-DF2, 0.50 (55%) in r²SCAN+rVV10, 0.35 (39%) in optB88-vdW and 0.16 (18%) in RPBE. On average rev-vdW-DF2 put the 7 from the gas 0.56 eV (77%) too low, the 5 splittings on the surface 0.29 eV (31%) too low and the 3 recombinations 0.28 eV (22%) too high. In rev-vdW-DF2, 29 differences between them of over 0.2 eV (0.87 on average) were 58% off, and 86% had the right sign. So rev-vdW-DF2 missed our pass mark (0.2 eV and 25%, with differences under 50% off and 85% right in sign). RPBE met it. Trends between faces are barely tested. No measured case had a halogen, a precursor or a large ligand, or was on Mo or a silicide.", "In all 26 whole reactions that were checked against tabulated enthalpies (of metal halides, carbonyls and RuO₄), all four methods put the way from the gaseous precursor to the film too far uphill, by a mean 1.6 to 1.9 eV a molecule (47% to 57% of the mean size). Their spread doesn't show this error, and how it's shared among the steps is unknown.", "A random 162 steps were searched again on PET-MAD alone, about three times as hard and from another seed. In rev-vdW-DF2 its top was over 0.1 eV lower (about 14% of a typical barrier) in 24, and that much higher in 11. Only 10 of the lower ones were converged saddles that lead to the products, and those were at most 0.5 eV lower.", "As a test of the program alone, VASP made r²SCAN+rVV10 single points on the same structures for 1099 steps of smaller fragments without spin. Its barriers differed from our DFT code's by a mean 0.004 eV (0.6% of their mean size), and by at most 0.03."], "outcome": "On the lowest proposed path DFT couldn't converge this step's saddle, so the barrier is only an estimate, which may be too high or too low. The top is no stationary point: DFT relaxed it with its reacting coordinates held where PET-MAD's path was highest, and with springs on any other bond within the adsorbate that was about to part. Its distances from the slab were held too, as a first relaxation slid away from that point or was otherwise unsound. ", "reaction_energy_eV": {"rev-vdW-DF2": -2.87, "r²SCAN+rVV10": -3.03, "optB88-vdW": -2.76, "RPBE": -2.39, "range": "0.64 eV, 23% of their mean size (0.27 eV without RPBE)", "signs": "agree"}, "in_rev-vdW-DF2": {"apart": {"Ir(acac)3*": "C to 1 Ir; O to 1 Si; C to 1 Si", "H*": "H to 1 Ir", "Ir(acac)2*": "Ir to 4 Ir and 2 Si; O to 1 Si (×2)", "Hacac*": "C to 1 Ir; O to 1 Si; C to 1 Si"}, "at_the_top": {"bonds_to_the_slab_Å": {"C20–Ir(s)": [2.22], "O21–Si(s)": [1.68], "C22–Si(s)": [1.93], "H44–Ir(s)": [1.74]}, "own_bonds_Å": {"C2–C6": 1.5, "Ir1–O7": 2.0, "C6–O7": 1.28, "C6–C8": 1.4, "C8–C10": 1.39, "C10–C11": 1.5, "Ir1–O15": 2.0, "C10–O15": 1.29, "C16–C20": 1.51, "C20–O21": 1.47, "C20–C22": 1.53, "C22–C24": 1.49, "C24–C25": 1.52, "C24–O29": 1.23, "C30–C34": 1.5, "Ir1–O35": 2.03, "C34–O35": 1.28, "C34–C36": 1.42, "C36–C38": 1.41, "C38–C39": 1.5, "Ir1–O43": 1.98, "C38–O43": 1.29}, "bader_charge_e": -1.2, "bader_charges_e": {"Ir1": 1.33, "C2": 0.02, "C6": 0.76, "O7": -1.05, "C8": -0.04, "C10": 0.69, "C11": 0.03, "O15": -1.01, "C16": 0.04, "C20": 0.32, "O21": -1.26, "C22": -0.59, "C24": 0.95, "C25": -0.03, "O29": -1.12, "C30": -0.0, "C34": 0.76, "O35": -1.06, "C36": -0.13, "C38": 0.71, "C39": 0.0, "O43": -0.99}, "work_function_eV": {"clean": 4.95, "with_it": 3.82}, "d_band_centre_of_the_bonded_atoms_when_clean_eV": -2.08, "largest_move_of_a_slab_atom_Å": 0.25, "wavenumbers_cm-1": "96i 8 25 40 43 47 60 64 66 76 83 95 100 107 111 120 131 135 147 156 169 172 193 205 224 230 245 253 261 262 270 302 304 310 336 359 415 418 430 456 468 492 497 521 529 608 610 632 633 640 642 649 679 691 700 741 778 785 804 852 887 913 921 927 934 950 965 988 997 1001 1007 1012 1013 1015 1017 1020 1023 1070 1126 1144 1179 1196 1202 1251 1265 1281 1325 1333 1336 1341 1348 1352 1370 1394 1397 1404 1406 1408 1413 1416 1418 1419 1422 1423 1436 1450 1475 1497 1523 1532 1643 2825 2876 2903 2911 2926 2941 2957 2975 2987 2988 2991 2995 3003 3011 3043 3044 3046 3047 3054 3102 3105"}}, "notes": ["Ir(acac)3* is taken as it lands from the gas, with no full bond from its Ir to the slab. A form with one may be much lower, and may be the one in which it lands on another face."], "run_times": ["a search for a fragment's poses with the learned potential PET-MAD (139 atoms): 3,206 s on 16 vCPUs (Intel Xeon).", "a search for a step's saddles with the learned potential PET-MAD (140 atoms): 5,529 s on 16 vCPUs (AMD EPYC).", "rev-vdW-DF2 search for a saddle and its ends in our DFT code, with the learned potential PET-MAD choosing the steps (140 atoms): 16,001 s on 16 vCPUs (AMD EPYC).", "rev-vdW-DF2 relaxation of a slab in our DFT code (96 atoms): 55 s on 16 vCPUs (AMD EPYC).", "rev-vdW-DF2 single point on a slab in our DFT code, with a search for lower electronic states, 3 runs (96 to 140 atoms): 26 to 902 s each on 16 vCPUs (AMD EPYC, Intel Xeon).", "r²SCAN+rVV10 single point on a slab in our DFT code, with a search for lower electronic states, 2 runs (96 to 140 atoms): 161 to 361 s each on 16 vCPUs (AMD EPYC).", "optB88-vdW single point on a slab in our DFT code, with a search for lower electronic states, 2 runs (96 to 140 atoms): 31 to 72 s each on 16 vCPUs (AMD EPYC, Intel Xeon).", "RPBE single point on a slab in our DFT code, with a search for lower electronic states, 2 runs (96 to 140 atoms): 26 to 57 s each on 16 vCPUs (AMD EPYC).", "searches for saddles and their ends with a learned potential, and not DFT (140 atoms): 33 s on one shared H100.", "rev-vdW-DF2 relaxation of a held top in our DFT code, with the learned potential PET-MAD choosing the steps (140 atoms): 608 s on 16 vCPUs (AMD EPYC).", "rev-vdW-DF2 force constants of an adsorbate by finite differences in our DFT code, 8 runs (140 atoms): 1,417 to 5,143 s each on 16 vCPUs (AMD EPYC, Intel Xeon)."]}